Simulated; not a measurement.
{"formula": "Mg3MnTe4", "space_group": "P-4m2", "property": "magnetocrystalline anisotropy and orbital moments", "method": {"name": "r²SCAN with spin–orbit coupling, in the projected form, by second variation", "program": "dft", "known_error": "On insulators with first-row d³ or high-spin d⁵ ions in our tests, it missed the measured anisotropy by up to 0.35 meV per magnetic atom. On eight of those in the DFT code, second variation missed by up to 0.13 meV, which was half of that crystal's measured value, and gave the wrong sign for one with a tiny anisotropy. r²SCAN has no unique form for spins that can tilt. On 60 random magnets with small cells, in the DFT code but with older PAW data and coarser k-meshes, the spin–orbit part in its multicollinear form, which we trust less, differed from the projected form's by a median of 21%, and had the other sign for 6. In the projected form, second variation came within 10% of self-consistent runs for 56 of the 58 of those that had both."}, "notes": ["In the calculated order, spins are opposed in all of the Mn–Mn pairs at 4.52 Å and in none at 6.40 Å. The real crystal's pattern can be another.", "The anisotropy is for 0 K, and includes the dipolar energy. We haven't tested the orbital moments against measurements.", "The remaining notes are on the crystal's structure and ground state.", "Without a U, the gap in r²SCAN+rVV10 of a compound with moments on an open d shell can be several times too narrow.", "With spin–orbit coupling a gap in r²SCAN+rVV10 is usually too narrow, so it needn't be nearer the real one than the gap without.", "r²SCAN+rVV10 can choose the wrong magnetic order, or give one to a crystal that really has none."], "caution": "Some of these results are doubtful; see the notes after them.", "values": {"anisotropy_constant_MJ_per_m3": -0.0097, "anisotropy_energy_meV_per_magnetic_atom": -0.016, "easy_plane_at_right_angles_to": "c", "direction_is_clear_of_the_known_error": false, "orbital_moments_μB": {"spins along c": {"Mn": 0.025}, "spins along a": {"Mn": 0.025}}}, "structure": {"cell": {"a": 4.525, "c": 12.804}, "sites": [["Mg", "1a", 0, 0, 0], ["Mg", "2f", 0.5, 0.5, 0.2535], ["Mn", "1d", 0, 0, 0.5], ["Te", "2g", 0, 0.5, 0.1268], ["Te", "2g", 0, 0.5, 0.6194]], "relaxed_in": "r²SCAN+rVV10", "starting_structure": "a calculated one from the Materials Project"}, "ground_state": {"method": "r²SCAN+rVV10", "program": "dft", "energy_above_hull_meV_per_atom": 10, "magnetic_order": "antiferromagnetic"}, "notes_on_the_results": {"notes": ["Spin–orbit coupling is added to the collinear state by second variation. In r²SCAN the spin moments within atomic spheres are Mn ±4.37 μB. Without spin–orbit coupling, and on a rough k-mesh, the gap is about 2.6 eV.", "The spins come out lying in the plane at right angles to c. Along c they cost 0.0158 meV per magnetic atom more, so K = −0.0097 MJ/m³, to within about 0.0001 from the k-points and their smearing. K is less than semilocal functionals usually miss by in an insulator, so which direction is easier isn't settled.", "In meV per magnetic atom, the energy along a less that along c is made of −0.0397 from spin–orbit coupling in second variation and +0.0239 from the dipolar fields between the atoms (without a sample's shape). Half the change in each element's spin–orbit energy is Mg −0.0002, Mn +0.0048, Te −0.0408. That splits what two elements cause together equally between them, and would add up to the first part if second order were exact.", "Orbital moments are means over a site's atoms, projected on orthogonalised (Löwdin) atomic orbitals, in second variation, and positive where parallel to the atom's spin.", "The dipolar part is summed over the spin density of the run without spin–orbit coupling. It leaves out each atom's field on itself, taking an atom to be all the points that lie nearest to it. With touching spheres as the atoms, it would be +0.0241 meV per magnetic atom, in place of +0.0239.", "In its projected form, r²SCAN sees the spin density only along the direction that is being tested, so a tilt of the spins away from that direction has no exchange field.", "The finest k-mesh has 200 points, with a smearing of 0.05 eV. The directions are compared by their free energies at that smearing. The PAW data and the cutoff, of 528 eV, are the defaults of the DFT code."]}, "run_times": {"this_property": ["r²SCAN single point (16 atoms, 25 k-points, spin-polarised): 9 s on 8 vCPUs (Intel Xeon).", "NumPy and SciPy, dipolar sum over the spin density: 6 s on 8 vCPUs (Intel Xeon).", "r²SCAN single point with force-theorem magnetic anisotropy, continued from the converged state, 2 runs (16 atoms, 25 k-points, spin-polarised): 37 s and 98 s (200-point k-mesh for the non-self-consistent bands) on 8 vCPUs (Intel Xeon).", "Together these used 20 vCPU-minutes."]}}